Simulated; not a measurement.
{"formula": "AuSbS2", "space_group": "C2/c", "property": "relaxed structure and formation energy", "method": {"name": "r²SCAN+rVV10", "program": "our DFT code"}, "notes": ["A learned potential took the relaxation's first steps, and DFT finished it. No distortion of lower symmetry was looked for, except any that an order of spins or orbitals brings, so the crystal may be unstable against one.", "The values with spin–orbit coupling rest on a further run, with no atom moved. All the others leave it out. In our tests on six compounds, our DFT code and VASP differed by 0.01 eV per atom on average in the coupling's effect on the formation energy.", "The hull is built from a list of measured and predicted phases of these elements, in the same method. Most of those were relaxed by a learned potential and then loosely by DFT, which in a few left the potential's cell as it was.", "In our tests the cohesive energies of 22 transition metals missed by 0.4 eV per atom on average, and a compound carries its elements' errors in proportion.", "A label such as Au1 counts that element's sites, in the structure's order.", "The formation energy is relative to fcc Au, rhombohedral Sb and orthorhombic S₈.", "The gap in r²SCAN+rVV10 is typically 20 to 30% too narrow, by our tests."], "caution": "Some of these results are doubtful; see the notes after them.", "structure": {"cell": {"a": 14.367, "b": 4.548, "c": 12.258, "beta": 89.97}, "sites": [["Au", "4a", 0, 0, 0], ["Au", "4e", 0, 0.3576, 0.25], ["Sb", "8f", 0.2215, 0.0035, 0.8714], ["S", "8f", 0.0882, 0.3451, 0.4076], ["S", "8f", 0.1641, 0.1248, 0.689]], "relaxed_in": "r²SCAN+rVV10", "before_relaxation": {"source": "a guess, made by putting other elements into another crystal's structure, and relaxing or resizing it with learned potentials", "space_group": "C2/c", "cell": {"a": 13.348, "b": 4.701, "c": 13.192, "beta": 93.19}, "sites": [["Au", "4a", 0, 0, 0], ["Au", "4e", 0, 0.3168, 0.25], ["Sb", "8f", 0.2339, 0.0575, 0.8646], ["S", "8f", 0.0965, 0.2896, 0.4032], ["S", "8f", 0.1537, 0.1812, 0.6974]]}}, "values": {"formation_energy_eV_per_atom": -0.176, "energy_above_hull_meV_per_atom": 45, "cohesive_energy_eV_per_atom": 3.37, "band_gap_eV": 1.2, "gap_is_direct": true, "least_direct_gap_eV": 1.2, "density_g_per_cm3": 6.35, "volume_Å3_per_atom": 25.03, "magnetic_order": "none", "formation_energy_with_spin_orbit_eV_per_atom": -0.159, "band_gap_with_spin_orbit_eV": 1.12, "least_direct_gap_with_spin_orbit_eV": 1.12, "dimensions_of_bonding": 3, "is_polar": false, "nearest_neighbours_Å": {"Au–S": 2.31, "Sb–S": 2.45}, "neighbours": {"Au1": "2 S at 2.31 Å (180° apart) [4 more S at 3.35 to 3.43 Å]", "Au2": "4 S (2 at 2.31 and 2 at 3.31 Å, the nearest two 177° apart) [AuS₄, with angles of 77, 97, 101 and 177°; 2 more S at 3.41 Å]", "Sb": "3 S (1 at 2.45, 1 at 2.49 and 1 at 2.53 Å) [SbS₃ trigonal pyramid]", "S1": "2 Au at 2.31 Å and 1 Sb at 2.53 Å", "S2": "2 Sb at 2.45 and 2.49 Å (102° apart) and 3 Au (1 at 3.31, 1 at 3.35 and 1 at 3.41 Å)"}, "shortest_distances_of_other_pairs_Å": {"Au–Au": 3.47, "Au–Sb": 3.55, "Sb–Sb": 3.83}, "lowest_mixture_of_other_formulas": [{"formula": "Au3SbS3", "space_group": "R3c", "share_of_atoms": 0.583, "formation_energy_eV_per_atom": -0.152, "structure_is_by_analogy": true}, {"formula": "Sb2S3", "space_group": "Pnma", "share_of_atoms": 0.417, "formation_energy_eV_per_atom": -0.319, "structure_is_from": "the Materials Project"}], "energy_above_that_mixture_meV_per_atom": 45}, "notes_on_the_results": {"notes": ["Through its 2 S, Au1 shares corners with 2 Au (Au–S–Au 97°) and 2 Sb. Through its 4 S, Au2 shares edges with 2 Sb, and corners with 2 Au (Au–S–Au 97°) and 2 Sb. Through its 3 S, Sb shares an edge with 1 Au, and corners with 2 Au and 2 Sb (Sb–S–Sb 102°).", "Learned potentials relaxed some other structures of this formula and put them higher, and DFT didn't calculate them, so one may still be lower.", "No moments survive from a start with parallel spins.", "The band gap is direct, at the zone-boundary point k = (1, 0, 0). Here k is in the reciprocal axes of the conventional cell."], "on_the_method": {"known_error": "On compounds with a large volume per atom in our tests, it missed measured formation enthalpies by 0.06 eV per atom and volumes by 1.7% on average. Its competing phases and elements may have used any of our builds. Put on one zero, their energies agreed within 0.13 meV per atom in nine of ten, but about one magnetic run in fifty ended in another state."}}, "run_times": {"relaxation_and_ground_state": ["The learned potential PET-MAD, first guess at the structure, which DFT may not use (16 atoms): 21 s on 4 vCPUs (AMD EPYC).", "Our DFT code, r²SCAN+rVV10 single point, 2 runs (16 atoms, 24 k-points): 20 s and 33 s (spin-polarised) on 4 vCPUs (Intel Xeon).", "Our DFT code, r²SCAN+rVV10 single point (16 atoms, 96 k-points): 7 s on 16 vCPUs (AMD EPYC).", "Our DFT code, r²SCAN+rVV10 relaxation, 2 runs (16 atoms, 24 k-points): 6 s (2 steps) and 15 s (13 steps) on 16 vCPUs (AMD EPYC).", "Our DFT code, r²SCAN+rVV10 single point with band energies, 3 runs (16 atoms, 24 k-points): from 10 s (bands at 15 k-points) to 14 s (bands at 78 k-points) on 16 vCPUs, summing to 37 s.", "Our DFT code, r²SCAN+rVV10+SOC single point with band energies (16 atoms, 24 k-points, bands at 11 k-points): 17 s on 16 vCPUs (Intel Xeon).", "Together these used 27 vCPU-minutes."]}}